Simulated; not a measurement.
{"formula": "TbCrTeO6", "space_group": "P-31c", "property": "surface energy and band edges", "of": {"face": "(0 0 0 1)", "termination": "half a plane of Tb, with 3 O at 1.38 Å beneath it as cut"}, "method": {"name": "r²SCAN+U (U = 1 eV on Cr) on a slab", "program": "our DFT code", "known_error": "Magnets with a gap are untested, and on ten faces of other crystals ionisation energies were on average 0.8 eV too low in r²SCAN and 0.4 eV off in HSE06, and up to 1.7 and 1.1 too low. No slab in those tests had a U."}, "notes": ["The slab was started in the crystal's magnetic order, and no other was tried at the face.", "The band edges are the crystal's own, and leave out the face's states in the gap.", "The moments are sizes, for each element's outermost atoms, however deep those lie. Each is within a sphere whose radius is about 0.4 of its atom's shortest bond, so a change in that bond at the face changes the value by that alone.", "The cut leaves half of one plane on each side, and a face that ends in a whole plane can have very different values.", "The cut breaks 13.2 Tb–O (2.31 Å) bonds per nm², for the two new faces together.", "With a U, the d or f electrons at a face may have several states, and no other was sought.", "The band edges leave out the 4f levels of Tb, which may really lie in the gap and set the ionisation energy or the affinity.", "The slab is bare and stoichiometric. A learned potential (PET-OMat) chose its cut and starting positions, from which r²SCAN+U relaxed it, with its middle held. A reconstruction may have been missed.", "The values leave out spin–orbit coupling.", "The remaining notes are on the crystal's structure and ground state.", "Tb is calculated as trivalent, with its 4f electrons held in the core, so their moment and levels are left out. Its PAW file is pslibrary's, regenerated with an added f projector that was set by agreement with VASP.", "Tb's filled 4f level can really lie above the anions' bands, and narrow the gap greatly.", "In our tests on oxides, the gap in r²SCAN with a U missed measured ones by 0.5 eV on average, and was about as often too wide as too narrow.", "The ground state's values with spin–orbit coupling are our DFT code's without it, plus the changes that VASP finds in r²SCAN+U, since our DFT code can't add it with our PAW files that hold 4f electrons in the core.", "r²SCAN+U can choose the wrong magnetic order, or give one to a crystal that really has none."], "caution": "Some of these results are doubtful; see the notes after them.", "structure": {"cell": {"a": 5.125, "c": 9.782}, "sites": [["Tb", "2b", 0, 0, 0], ["Cr", "2c", "1/3", "2/3", 0.25], ["Te", "2d", "2/3", "1/3", 0.25], ["O", "12i", 0.009, 0.3665, 0.6407]], "relaxed_in": "r²SCAN+U (U = 1 eV on Cr)", "starting_structure": "a calculated one from the Materials Project", "slab": {"atoms": 108, "thickness_A": 29.3, "surface_cell": {"a": 5.13, "b": 8.88, "gamma": 90.0}}}, "values": {"surface_energy_J_per_m2": 1.52, "ionisation_energy_eV": 7.03, "electron_affinity_eV": 3.83, "gap_at_face_eV": 2.35, "filled_surface_states_above_valence_top_eV": 0.85, "tensile_surface_stress_averaged_over_directions_N_per_m": -4.7, "outer_atoms_move_out_from_slab_middle_A": {"Tb": -1.32}, "moment_within_spheres_of_topmost_atoms_μB": {"Cr": 2.31}, "their_moment_within_spheres_in_the_crystal_μB": {"Cr": 2.43}}, "ground_state": {"method": "r²SCAN+U", "program": "our DFT code", "energy_above_hull_meV_per_atom": 0, "magnetic_order_without_4f_moments": "antiferromagnetic"}, "notes_on_the_results": {"notes": ["Relaxing moves Tb atoms by up to 1.3 Å, so the values are of a face that has rearranged, and may no longer end as it was cut.", "A calculation of the band edges in HSE06 failed.", "The remaining notes are on the crystal's structure and ground state.", "Learned potentials relaxed some other structures of this formula and put them higher, and DFT didn't calculate them, so one may still be lower."]}, "run_times": {"this_property": ["The learned potential PET-OMat, first guess at the structure, which DFT may not use (36 atoms): 18 s on 4 vCPUs (Intel Xeon).", "The learned potential PET-OMat, screening and relaxations of candidate slabs, 4 runs: from 2.1 min (at most 96 atoms, 1 face) to 15 min (at most 200 atoms, 8 faces) on 16 vCPUs (AMD EPYC), summing to 25 min.", "Our DFT code, r²SCAN+U relaxation in a fixed cell, 6 runs (spin-polarised, cell with vacuum): from 88 s (72 atoms, 8 k-points, 5 steps) to 3.5 min (108 atoms, 10 k-points, 6 steps) on 16 vCPUs (AMD EPYC), summing to 12 min.", "Our DFT code, r²SCAN+U single point, 12 runs (spin-polarised): from 18 s (36 atoms, 36 k-points) to 3.7 min (108 atoms, 18 k-points, cell with vacuum) on 16 vCPUs, summing to 17 min.", "Our DFT code, r²SCAN+U single point with band energies, 5 runs (spin-polarised): from 13 s (36 atoms, 18 k-points, bands at 1 k-point) to 6.2 min (108 atoms, 18 k-points, bands at 22 k-points, cell with vacuum) on 16 vCPUs (AMD EPYC), summing to 14 min.", "Our DFT code, HSE06 single point with band energies (36 atoms, 18 k-points, bands at 3 k-points, spin-polarised): 15 min on 16 vCPUs (AMD EPYC).", "Our DFT code, HSE06 single point, 2 runs (72 atoms, spin-polarised, cell with vacuum): 80 min (6 k-points) and 1.9 h (8 k-points) on 32 vCPUs (Intel Xeon).", "Our DFT code, HSE06 single point, unfinished (72 atoms, 6 k-points, spin-polarised, cell with vacuum): 5.0 h on 16 vCPUs (AMD EPYC).", "Together these used 205 vCPU-hours.", "These runs were for 3 cuts of its faces together."]}}